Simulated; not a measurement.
{"formula": "Cs2NaVCl6", "space_group": "Fm-3m", "property": "electronic permittivity and Born charges", "method": {"name": "HSE06 perturbation theory, with the ions held, on the structure from r²SCAN+U+rVV10 (U = 1 eV on V), in its magnetic order and averaged over that order's domains", "program": "dft", "known_error": "In our tests of HSE06 on 15 magnetic insulators, beside four in which it gave no value or didn't finish, the electronic permittivity was typically 6% from the measured one, and no crystal's mean error was much over 10%, except in two compounds of Eu, whose values were 20 and 51% too high."}, "notes": ["The indices and the reflectance, at normal incidence, hold well below the gap and above the vibrations, and the polarisability is by Clausius and Mossotti's relation.", "Tensors have x along a and y in the plane of a and b, and a Born tensor is that of the atom at its site's listed position, with a row for each direction of the field.", "The structure's stability wasn't tested in HSE06.", "The remaining notes are on the crystal's structure and ground state.", "In our tests on five chlorides and bromides, the gap in r²SCAN with a U was up to 1.5 eV too narrow.", "r²SCAN+U+rVV10 can choose the wrong magnetic order, or give one to a crystal that really has none."], "caution": "The crystal's structure or ground state is in some doubt; see the notes after the results.", "values": {"electronic_permittivity": 2.93, "refractive_index": 1.71, "principal_refractive_indices": [1.712, 1.712, 1.712], "birefringence": 0.0, "reflectance_below_the_gap": 0.069, "electronic_polarisability_Å3_per_formula_unit": 25.2, "electronic_permittivity_tensor": [[2.93, 0, 0], [0, 2.93, 0], [0, 0, 2.93]], "born_charges_e": [{"site": "Cs", "mean": 1.33}, {"site": "Na", "mean": 1.38}, {"site": "V", "mean": 2.96}, {"site": "Cl", "mean": -1.17, "tensor": [[-1.93, 0, 0], [0, -0.79, 0], [0, 0, -0.79]]}]}, "structure": {"cell": {"a": 10.259}, "sites": [["Cs", "8c", 0.25, 0.25, 0.25], ["Na", "4a", 0, 0, 0], ["V", "4b", 0.5, 0.5, 0.5], ["Cl", "24e", 0.2664, 0, 0]], "relaxed_in": "r²SCAN+U+rVV10 (U = 1 eV on V)", "starting_structure": "a measured one from the Crystallography Open Database"}, "ground_state": {"method": "r²SCAN+U+rVV10", "program": "dft", "energy_above_hull_meV_per_atom": 0, "magnetic_order": "ferromagnetic", "kind_of_order_is_decided_in_this_method": false}, "notes_on_the_results": {"notes": ["The remaining notes are on the crystal's structure and ground state.", "The magnetic order is undecided, since the lowest states are too close to rank with confidence. The spins lie 7.3 Å or more apart and hardly couple, so they would be paramagnetic at all but the lowest temperatures.", "The gap depends on the order: in r²SCAN+U+rVV10 and on the same k-points, another state, with opposed spins and no net moment, has a gap that is 0.11 eV wider."]}, "run_times": {"this_property": ["HSE06 single point (10 atoms, 16 k-points, spin-polarised): 44 s on 16 vCPUs (AMD EPYC).", "HSE06 DFPT permittivity and Born charges with their ground state (10 atoms, 16 k-points, further k-points of its own for the field's response, spin-polarised): 71 s on 32 vCPUs (AMD EPYC).", "Together these used 50 vCPU-minutes."]}}